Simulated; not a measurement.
{"formula": "CeB2C", "space_group": "R-3m", "property": "phonon-limited electrical resistivity", "method": {"name": "An attempt at harmonic phonons and their coupling to each spin's electrons by linear response in PBEsol, without spin–orbit coupling", "program": "dft", "known_error": "It leaves out magnons and disorder of the spins, and in our tests it gave 0.24 to 0.79 times the measured resistivities of seven magnets that are ordered at 300 K, and Fe's current a polarisation of 21%, against 77% measured in a film (arXiv:2412.20531), but no crystal in those tests has f electrons among its bands."}, "notes": ["It's in PBEsol since we don't run r²SCAN's linear response on magnets.", "The remaining notes are on the crystal's structure and ground state.", "r²SCAN leaves the 4f electron of trivalent Ce at the Fermi level, which can make an insulator a metal. A partly filled 4f shell has several states in r²SCAN, and a calculation can end in one that is up to 0.1 eV per atom above the lowest.", "r²SCAN can give a metal moments that are too large, or that the real one lacks, and can choose the wrong order."], "caution": "The crystal's structure or ground state is in some doubt; see the notes after the results.", "structure": {"cell": {"a": 6.617, "c": 11.304}, "sites": [["Ce", "3a", 0, 0, 0], ["Ce", "6c", 0, 0, 0.3126], ["B", "18g", 0.2754, 0, 0.5], ["C", "9d", 0.5, 0, 0.5]], "relaxed_in": "r²SCAN", "starting_structure": "a measured one from the Crystallography Open Database"}, "values": {"resistivity_300K_microohm_cm": null}, "ground_state": {"method": "r²SCAN", "program": "dft", "energy_above_hull_meV_per_atom": 0, "magnetic_order": "antiferromagnetic"}, "notes_on_the_results": {"notes": ["No value is given. PBEsol loses its moments, so the response would be of another state than the ground state's. Either state may be the real one. PBEsol treats the f electrons of Ce as ordinary band electrons, which is wrong where they are nearly localised.", "The remaining notes are on the crystal's structure and ground state.", "Learned potentials relaxed some other structures of this formula and put them higher, and DFT didn't calculate them, so one may still be lower."]}, "run_times": {"this_property": ["PBEsol single point (24 atoms, 36 k-points, spin-polarised): 11 s on 4 vCPUs (Intel Xeon).", "PBEsol single point, 2 runs (24 atoms, 432 k-points): 8 s and 10 s (spin-polarised) on 16 vCPUs (AMD EPYC).", "PBEsol relaxation (24 atoms, 196 k-points, 8 steps): 14 s on 16 vCPUs (AMD EPYC).", "Together these used 9.3 vCPU-minutes."]}}